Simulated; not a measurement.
{"formula": "CrS2", "space_group": "Fd-3m", "property": "Bader charges", "method": {"name": "r²SCAN, with Bader's analysis of the density", "program": "our DFT code", "known_error": "In our tests on over 100 crystals, our DFT code's and VASP's mean charges of an element differed by 0.01 e in the median, and by about 0.3 e at most, in perchlorates, where our DFT code's match a calculation with all the electrons."}, "notes": ["A Bader charge is not an oxidation state: in a salt it's usually smaller, and in an alloy it also counts how the atoms share the space.", "Our own script averages the atoms' charges, and gives any maximum of the density on a bond between two like atoms of a non-metal or metalloid to those atoms.", "Electrons between the atoms, as in an electride, count as an atom's unless the density has a maximum there.", "The remaining notes are on the crystal's structure and ground state.", "Without a U, r²SCAN can turn an insulating sulfide or selenide with moments into a metal, as r²SCAN did GaV₄S₈ in our tests, though most such metals had no gap in HSE06 either.", "r²SCAN can give a metal moments that are too large, or that the real one lacks, and can choose the wrong order."], "caution": "The crystal's structure or ground state is in some doubt; see the notes after the results.", "structure": {"origin_choice": 2, "cell": {"a": 9.56}, "sites": [["Cr", "16c", 0, 0, 0], ["S", "32e", 0.2466, 0.2466, 0.2466]], "relaxed_in": "r²SCAN", "starting_structure": "a calculated one from the Materials Project"}, "values": {"mean_charges_e": {"Cr": 1.39, "S": -0.69}, "mean_basin_volumes_Å3": {"Cr": 9.1, "S": 22.8}}, "ground_state": {"method": "r²SCAN", "program": "our DFT code", "energy_above_hull_meV_per_atom": 155, "magnetic_order": "ferromagnetic"}, "notes_on_the_results": {"notes": ["The remaining notes are on the crystal's structure and ground state.", "The crystal's relaxation began in space group R-3m with 12 atoms in the primitive cell, and ended within 0.03 Å of the higher symmetry of space group Fd-3m.", "The search of magnetic orders also led to another form, with space group F-43m and 18.20 Å³ per atom, which is 8 meV per atom lower.", "Another structure of this formula, one from the Materials Project in space group P-3m1, lies 24 meV per atom below the crystal."]}, "run_times": {"this_property": ["Our DFT code, r²SCAN single point with Bader charges (12 atoms, 432 k-points, spin-polarised): 95 s on 4 vCPUs (Intel Xeon)."]}}